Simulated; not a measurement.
{"formula": "LiCa7Ge3H3", "space_group": "Pnma", "property": "point defect", "of": {"defect": "Co on Li's site"}, "method": {"name": "HSE06 supercell at one k-point, with the atoms held where r²SCAN left them after a search in PBEsol, and corrected for its size", "program": "VASP 6.6.1, with our DFT code for the band gap and the permittivities, and pydefect 0.10.1 for the correction", "known_error": "Twelve levels of V to Ni in five semiconductors, none an oxide or halide, lay 0.2 eV too near the valence band on average and up to 0.75."}, "notes": ["Charges from +4 to −2 were calculated, in a supercell of 112 atoms whose images lie 13.1 Å apart. There, at one mean-value k-point, away from Γ, VASP relaxed 37 defect structures with PBEsol, and then, with r²SCAN, the best at each charge that the defect held. A relaxation stops, often at its first step in the second functional, once it is predicted to gain under 4 meV more in the first or 8 meV in the second, and that gain is counted. One that runs out of steps may have up to 50 meV left. The size correction (after Kumagai and Oba) uses a static permittivity of 21 to 31 by axis.", "VASP then ran HSE06 on five of the defect's structures and on the perfect cell, with the atoms held. Those are the states that were stable in r²SCAN or might become so, with any other spin that lay lowest in PBEsol but that neither of the two could hold, and the hybrid hasn't tested any other charge. The valence-band top is the perfect cell's highest level, moved by r²SCAN's step from its k-point to the true top, and the gap of 1.2 eV is HSE06's by our DFT code.", "Only the nearest neighbours are listed, so longer bonds may be left out."], "caution": "Some of these results are doubtful; see the notes after them.", "values": {"host_band_gap_eV": 1.24, "stable_charges": [1, 0], "further_charges_may_be_stable": true, "transition_levels": [{"charges": "+1/0", "above_valence_band_eV": 0.1, "below_conduction_band_eV": 1.14}]}, "structure": {"cell": {"a": 9.822, "b": 13.714, "c": 8.727}, "sites": [["Li", "4c", 0.135, 0.25, 0.2443], ["Ca", "4c", 0.3838, 0.25, 0.8047], ["Ca", "8d", 0.0892, 0.1101, 0.945], ["Ca", "8d", 0.1135, 0.6105, 0.6698], ["Ca", "8d", 0.1847, 0.119, 0.5457], ["Ge", "4c", 0.3929, 0.25, 0.4235], ["Ge", "8d", 0.1317, 0.5251, 0.2875], ["H", "4c", 0.0234, 0.25, 0.4597], ["H", "4c", 0.1334, 0.25, 0.748], ["H", "4c", 0.2479, 0.25, 0.0408]], "relaxed_in": "r²SCAN", "starting_structure": "a calculated one from the Materials Project"}, "ground_state": {"method": "r²SCAN", "program": "our DFT code", "energy_above_hull_meV_per_atom": 0, "magnetic_order": "none"}, "notes_on_the_results": {"notes": ["As the Fermi level rises through the gap, the defect's charge goes from +1 to 0. (+1/0) lies 0.10 eV above the valence-band top and 1.14 eV below the conduction-band bottom. No negative state was found to be stable in the gap (though the crossing (0/−1) lies only 0.03 eV inside the conduction band).", "Counting from the valence-band top, the study from r²SCAN's energies, in the same gap, has (+1/0) at 0.26 eV; (0/−1) at 1.11 eV.", "At a charge of +1, with one unpaired electron and 83% of the atoms' spin on one Co, it has 2 H at 1.65 Å and 2 Ge at 2.73 to 2.87 Å, where Li had 2 H at 2.09 to 2.18 Å and 2 Ge at 2.79 to 2.98 Å. At a charge of 0, with two unpaired electrons and 96% of the atoms' spin on one Co, it has 2 H at 1.87 Å and 2 Ge at 2.79 to 2.97 Å, where Li had 2 H at 2.09 to 2.18 Å and 2 Ge at 2.79 to 2.98 Å.", "At a charge of +4 the run of a structure that isn't among the stable ones in r²SCAN didn't finish soundly, and is left out.", "Where Co has a partly filled d or f shell, its levels are less sure, since its structures and spins come from semilocal functionals, and a hybrid too can misplace such a shell. At a charge of +4 a state with four unpaired electrons lay lowest in PBEsol, but had some of its charge in a band. So the one that was kept, with no unpaired electrons, may be an excited state, and that charge more stable than it seems.", "In r²SCAN another spin lay about as low at a charge of +1. The hybrid may not have been run with that spin, so such a charge may be more stable than it seems here.", "The level (+1/0) lies so near the valence-band top that the charge +1 may not be stable.", "The remaining notes are on the crystal's structure and ground state.", "At its size, the gap in r²SCAN is typically 20 to 40% too narrow, by our tests, and can be under half the real one."]}, "run_times": {"this_property": ["Our DFT code, r²SCAN single point (56 atoms, 8 k-points): 48 s on 4 vCPUs (Intel Xeon).", "Our DFT code, HSE06 single point with band energies (56 atoms, 4 k-points, bands at 1 k-point): 3.8 min on 32 vCPUs (Intel Xeon).", "Our DFT code, r²SCAN single point with band energies (56 atoms, 24 k-points, bands at 4 k-points): 18 s on 16 vCPUs (AMD EPYC).", "Our DFT code, r²SCAN DFPT Γ-point phonons, permittivity and Born charges with their ground state (56 atoms, 24 k-points, further k-points of its own for the field's response): 9.5 min on 16 vCPUs (AMD EPYC).", "pydefect, finite-size charge corrections, 41 runs: 2 to 4 s each on 4 vCPUs, summing to 89 s.", "Its runs, timed or not, include those on the perfect crystal, and the semilocal search for the defect's structures."]}}